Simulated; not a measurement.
{"material": "amorphous Sn₇₉Al₇In₇Zn₇ oxide", "nominal_atomic_percent": {"Al": 2.45, "In": 2.45, "O": 65.03, "Sn": 27.62, "Zn": 2.45}, "how_its_cells_were_made": "The learned potential PET-MAD-S 1.6 cooled 6 melts of about 100 atoms (starting temperature 3200 to 3600 K) at 70 to 79 K/ps, with its pressure corrected to DFT's, to 45% of their starting temperature, and then to 300 K in a few ps. VASP, in r²SCAN+rVV10 without spin, then relaxed each glass's atoms and volume at 0 K. Springs kept the hot anions from pairing. So fast a quench leaves more disorder than a real glass has, and the composition may really crystallise or unmix.", "cell": "Number 3 of 6. One cell's values scatter about the glass's.", "atoms_in_the_cell": {"Al": 2, "In": 2, "O": 65, "Sn": 28, "Zn": 3}, "structure": {"method": "A learned potential's quench, last relaxed in r²SCAN+rVV10 by our DFT code.", "cubic_cell_side_angstrom": 10.721, "positions_angstrom": {"Al": [[9.12, 8.05, 7.96], [5.63, 9.29, 1.03]], "In": [[7.91, 9.24, 5.66], [6.58, 6.3, 8.7]], "O": [[9.82, 8.27, 6.38], [1.76, 10.06, 7.49], [4.75, 7.79, 0.79], [1.56, 7.14, 6.34], [8.08, 1.25, 8.81], [4.84, 4.94, 5.34], [6.05, 10.0, 5.13], [1.2, 6.68, 1.09], [6.52, 5.65, 0.02], [1.06, 9.06, 10.61], [1.05, 2.07, 6.37], [6.83, 2.93, 0.8], [10.27, 0.19, 2.53], [4.82, 1.76, 3.92], [6.26, 8.33, 9.27], [3.3, 6.39, 2.23], [6.74, 1.71, 6.15], [0.78, 7.41, 3.77], [3.69, 4.51, 10.63], [3.5, 9.99, 10.25], [3.4, 7.9, 4.39], [2.28, 9.51, 2.24], [10.09, 2.51, 3.95], [10.69, 0.57, 8.68], [5.0, 9.79, 2.61], [2.92, 1.79, 9.35], [7.52, 1.16, 3.09], [10.62, 5.12, 3.96], [7.17, 3.63, 4.1], [9.81, 8.26, 1.75], [4.86, 4.21, 2.57], [1.07, 1.41, 0.35], [10.63, 5.05, 6.64], [7.3, 8.82, 1.39], [3.77, 8.14, 7.14], [0.31, 3.33, 9.08], [6.79, 4.67, 7.02], [6.19, 6.86, 3.19], [6.4, 7.45, 5.78], [3.11, 7.53, 9.59], [3.89, 2.48, 6.36], [1.44, 3.78, 1.69], [9.56, 2.84, 0.97], [0.58, 6.63, 8.86], [4.64, 5.89, 8.21], [8.87, 0.2, 0.22], [4.12, 1.62, 1.34], [8.35, 5.42, 2.22], [2.6, 4.54, 7.53], [8.02, 9.41, 7.69], [9.54, 5.68, 10.52], [9.04, 3.0, 6.44], [6.03, 10.61, 10.59], [5.6, 2.9, 8.58], [9.18, 8.53, 9.64], [9.15, 0.33, 5.63], [4.96, 0.02, 7.89], [8.56, 6.39, 8.02], [8.46, 3.77, 9.26], [8.54, 6.51, 4.66], [0.85, 9.85, 4.96], [3.45, 10.56, 5.04], [8.54, 9.07, 3.69], [1.91, 1.5, 3.25], [2.16, 4.27, 4.4]], "Sn": [[6.74, 5.51, 5.05], [7.44, 2.82, 7.72], [8.29, 2.04, 4.83], [7.67, 10.04, 9.53], [1.58, 5.54, 2.84], [10.49, 7.46, 10.68], [2.72, 8.05, 0.82], [1.7, 10.7, 9.6], [0.18, 0.28, 6.56], [2.56, 6.48, 7.99], [0.43, 3.62, 5.27], [2.79, 2.85, 0.44], [0.32, 2.09, 2.21], [10.04, 5.03, 8.61], [4.46, 8.97, 8.77], [10.49, 6.66, 5.38], [8.13, 4.42, 0.57], [9.73, 1.91, 9.9], [8.17, 7.28, 2.71], [4.95, 0.81, 5.98], [8.4, 10.38, 2.08], [6.07, 2.63, 2.56], [2.46, 8.9, 5.82], [4.63, 4.15, 7.23], [3.5, 0.41, 2.98], [5.25, 8.34, 4.29], [4.83, 5.63, 1.16], [0.46, 9.22, 3.07]], "Zn": [[1.92, 2.79, 7.97], [4.96, 1.28, 9.5], [3.88, 3.51, 4.39]]}}, "density": {"method": "The volume that VASP's r²SCAN+rVV10 gave after the learned potential's quench.", "known_error": "It was 4% from the measured density (root mean square) in 45 oxide glasses and dense films.", "g_per_cm3": 6.53}, "thermal_conductivity": {"method": "Calculated by the harmonic theory of Allen and Feldman, in r²SCAN+rVV10 without spin, by our plane-wave PAW DFT code. That relaxed the cell's atoms again at its volume, to 0.003 eV/Å, and found its force constants by perturbation theory, at 500 eV and Γ. They were interpolated to 4×4×4 wavevectors, with the long-ranged forces of the Born charges. A mode's diffusivity sums its couplings to the others by the heat flux, and we gave that sum's delta function a Gaussian's standard deviation of 1.1 meV, which is four spacings of the lower half of the modes. The modes have Bose–Einstein statistics, and the structure is frozen at every temperature. Anharmonicity, the long free paths of sound waves, any electrons' heat and a film's interfaces are left out.", "known_error": "It usually reads low, and it failed its check on films. For about 55 bulk oxide glasses at room temperature, it gave a median 0.8 of the measured value, and 0.65 to 1.1 for eight in ten. About a quarter of those were measured as diffusivities, which we multiplied by our own heat capacities. For 19 oxide and nitride films the median was 0.8 too, but that range was 0.5 to 1.6, and it predicted the changes between one laboratory's films no better than assuming none. In–Zn and In–Ga–Zn oxides read 0.45 to 0.75, and no oxide of Hf or Zr could be checked. Other temperatures are nearly unchecked, and the cold values can be much lower still, as Si₃N₄'s was at 100 K.", "at_300_k_w_per_m_k": 0.83, "along_x_y_and_z_at_300_k_w_per_m_k": [0.825, 0.836, 0.831], "by_temperature_w_per_m_k": {"100 K": 0.453, "150 K": 0.603, "200 K": 0.706, "250 K": 0.779, "300 K": 0.83, "400 K": 0.894, "500 K": 0.929, "600 K": 0.949}}, "dielectric_response": {"method": "Perturbation theory in r²SCAN+rVV10 by our DFT code, on a shifted 2×2×2 mesh, with the ions' part from the harmonic modes at Γ. One soft mode can dominate that part in a cell.", "known_error": "These weren't themselves checked against measurements. In 356 oxide cells both constants were a median 2% above those of a method in VASP, whose static constant erred by about 25% against measured oxides. That one was 1.6 to 1.8 times too high for five of nine films with much La or Zr, and only 0.4 to 0.6 of the four highest measured constants, those of Nb₂O₅, SrTa₂O₆, LaLuO₃ and a bismuth borate.", "electronic_dielectric_constant": 4.32, "static_dielectric_constant": 16.1, "mean_born_charges_e": {"Al": 2.81, "In": 3.43, "O": -2.08, "Sn": 4.14, "Zn": 2.31}}, "run_times": ["r²SCAN+rVV10 relaxation, perturbation theory with a field and Allen–Feldman sums in our DFT code (100 atoms): 686 s on 16 vCPUs (AMD EPYC)."]}